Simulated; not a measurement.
{"formula": "K3NaFeCl6", "space_group": "C2/m", "property": "magnetic ground state among collinear orders", "method": {"name": "r²SCAN+U+rVV10 (U = 2.5 eV on Fe)", "program": "dft", "known_error": "On oxides and halides with a U in our tests, it told rightly whether a magnet has a net moment or is an antiferromagnet in 158 of 184, missed measured ordered moments by 0.3 μB on average, and gave an order to 10 of 11 that really have none. Its competing phases and elements may have used any of our builds. Put on one zero, their energies agreed within 0.13 meV per atom in nine of ten, but about one magnetic run in fifty ended in another state."}, "notes": ["The moments are spins alone, and a site's is that within a sphere whose radius is about 0.4 of its atom's shortest bond.", "A label such as Cl2 counts that element's sites, in the structure's order.", "In our tests on five chlorides and bromides, the gap in r²SCAN with a U was up to 1.5 eV too narrow.", "With a U, an order of the d orbitals can distort a crystal far more than it really does."], "caution": "Some of these results are doubtful; see the notes after them.", "structure": {"cell": {"a": 8.601, "b": 12.633, "c": 6.71, "beta": 121.99}, "sites": [["K", "2a", 0, 0, 0], ["K", "4f", 0.25, 0.25, 0.5], ["Na", "2b", 0, 0.5, 0], ["Fe", "2d", 0, 0.5, 0.5], ["Cl", "4i", 0.2214, 0, 0.5359], ["Cl", "8j", 0.1387, 0.3608, 0.8123]], "relaxed_in": "r²SCAN+U+rVV10 (U = 2.5 eV on Fe)", "starting_structure": "a calculated one from the Materials Project"}, "values": {"magnetic_order": "antiferromagnetic", "kind_of_order_is_decided_in_this_method": true, "net_moment_μB_per_formula_unit": 0.0, "site_moments_μB": {"Fe": [3.62, -3.62], "Cl2": [0.03, -0.03]}, "list_of_orders": [{"order": "the ground state's order (spins opposed in all of the Fe–Fe pairs at 6.71 Å, all at 7.61 Å and none at 7.64 Å)", "energy_meV_per_magnetic_atom": -1.1}, {"order": "spins opposed in none of the Fe–Fe pairs at 6.71 Å, none at 7.61 Å and all at 7.64 Å", "energy_meV_per_magnetic_atom": -1.1}, {"order": "spins opposed in all of the Fe–Fe pairs at 6.71 Å, none at 7.61 Å and half at 7.64 Å", "energy_meV_per_magnetic_atom": -1.0}, {"order": "spins opposed in none of the Fe–Fe pairs at 6.71 Å, all at 7.61 Å and half at 7.64 Å", "energy_meV_per_magnetic_atom": -1.0}, {"order": "parallel spins", "energy_meV_per_magnetic_atom": 0}]}, "ground_state": {"method": "r²SCAN+U+rVV10", "program": "dft", "energy_above_hull_meV_per_atom": 70}, "notes_on_the_results": {"notes": ["By their coarse meshes of k-points, the list's energies can be several meV off.", "In a separate calculation of its elastic constants at 0 K, a strain lowered the structure's energy, so it came out mechanically unstable. These values are for it undistorted.", "The crystal's relaxation began in space group R-3m with 11 atoms in the primitive cell, and didn't keep that symmetry.", "The crystal lies 70 meV per atom above another structure of this formula, one from the Materials Project in space group C2/c.", "Spins are opposed in all of the Fe–Fe pairs at 6.71 Å and in all at 7.61 Å. The spins form alternating (001) layers, 5.7 Å apart. With its spins parallel, the net moment is 4.00 μB per formula unit, which counts the spin outside the spheres too.", "This is the lowest state found from seven collinear starts. The list's distances and energies, per Fe, are from rougher runs with fewer k-points, on the structure relaxed from parallel spins. With the full k-points, and relaxed only where that promised a gain, this state lies 1.1 meV per Fe below parallel spins. Relaxing this order promised next to no gain, so its structure is the one to which the parallel start relaxed. The list leaves out further states, from 0.0 up.", "The electrons with a U may settle in several states, and this is the lowest that a search found in this cell. The orbitals with a U have less symmetry than the starting structure, and the atoms were free to follow. A run that starts from free atoms' orbitals, with high parallel spins, ends instead in another insulating state. That lies 3 meV per atom above the lowest state that a search of the orbitals finds, with both on a starting guess that a learned potential had relaxed and DFT hadn't."]}}